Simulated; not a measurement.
{"formula": "NdN", "space_group": "Fm-3m", "property": "Seebeck coefficient against doping and temperature", "of": {"carriers": "holes"}, "method": {"name": "Boltzmann equation at a constant relaxation time, on HSE06's bands without spin–orbit coupling, as our own script fitted them to its levels and r²SCAN's", "program": "Our DFT code and BoltzTraP2 26.3.1", "known_error": "In our tests on five undoped semimetals at 300 K, it had the wrong sign in two, and missed the measured coefficients by 8 to 79 μV/K, while it gave another, Fe₂VAl, a false gap of about 1 eV. In later tests with our DFT code on ScAs and WSi₂, whose bands overlap by over 1 eV, it had the right signs, and missed their small coefficients by up to 7 μV/K. In our tests on 16 doped crystals with gaps under 1 eV in r²SCAN, it missed 66 measured coefficients by 20 μV/K in the median, and nine in ten by under 70. Those tests were with spin–orbit coupling."}, "notes": ["BoltzTraP2 interpolated the bands from 227 k-points that symmetry leaves distinct, and misses further points near the edges by about 1 meV.", "The undoped values hang on the gap, and the coefficient above all on the assumption that electrons and holes have the same relaxation time. At 300 K they hold only for a perfect crystal, since a real one's defects can outnumber so few carriers. At 300 K the coefficient can be tens of μV/K off, since the sums count no state over 18 kT from the Fermi level.", "Each mass is that of one parabolic band with as many holes and the same conductivity or Seebeck coefficient. Those are of the holes alone, and count the undoped crystal's own among them.", "While one sign of carrier conducts, the coefficient depends on how the relaxation time changes with energy, and not on its length. The second set of values has scattering in proportion to the density of states, which in doped crystals missed measurements by more, nearly always falling short, and sometimes had the wrong sign.", "Doping only moves the Fermi level in the static crystal's bands, which is crude at 10²¹ per cm³. Phonon drag and polarons are left out, and whether the crystal can be so doped or so heated isn't calculated.", "The remaining notes are on the crystal's structure and ground state.", "Nd is calculated as trivalent, with its 4f electrons held in the core, so their moment and levels are left out. Its PAW file is pslibrary's, regenerated with an added f projector that was set by agreement with VASP."], "caution": "Some of these results are doubtful; see the notes after them.", "values": {"net_doping_per_cm3": [1e+18, 1e+19, 1e+20, 1e+21], "seebeck_coefficient_microvolt_per_K": {"300 K": [519, 324, 153, 73], "600 K": [532, 455, 271, 134], "900 K": [-33, 388, 346, 181]}, "seebeck_coefficient_with_scattering_by_density_of_states_microvolt_per_K": {"300 K": [457, 263, 92, 26], "600 K": [202, 351, 170, 54], "900 K": [-316, -1, 225, 88]}, "conductivity_over_relaxation_time_1e18_per_ohm_m_s": {"300 K": [0.068, 0.68, 6.7, 65], "600 K": [0.075, 0.66, 6.5, 63], "900 K": [0.54, 0.78, 6.3, 60]}, "undoped_seebeck_coefficient_microvolt_per_K": {"300 K": -408, "600 K": -187, "900 K": -106}, "undoped_seebeck_coefficient_with_scattering_by_density_of_states_microvolt_per_K": {"300 K": -805, "600 K": -451, "900 K": -330}, "undoped_conductivity_over_relaxation_time_1e18_per_ohm_m_s": {"300 K": 5.8e-05, "600 K": 0.045, "900 K": 0.56}, "undoped_carriers_of_each_sign_per_cm3": {"300 K": 250000000000000.0, "600 K": 2.1e+17, "900 K": 2.9e+18}, "fermi_level_below_the_valence_band_top_eV": {"300 K": [-0.09, -0.03, 0.05, 0.22], "600 K": [-0.24, -0.12, 0.01, 0.2], "900 K": [-0.33, -0.24, -0.06, 0.16]}, "conductivity_mass_in_electron_masses": {"300 K": [0.41, 0.41, 0.42, 0.43], "600 K": [0.43, 0.43, 0.43, 0.45], "900 K": [0.45, 0.45, 0.45, 0.47]}, "seebeck_mass_in_electron_masses": {"300 K": [1.2, 1.2, 1.3, 2.5], "600 K": [1.7, 1.7, 1.9, 2.6], "900 K": [2.2, 2.2, 2.3, 2.7]}, "highest_power_factor_over_relaxation_time_1e10_W_per_m_K2_s": {"300 K": 35, "600 K": 110, "900 K": 200}, "doping_at_that_power_factor_per_cm3": {"300 K": 1e+21, "600 K": 1e+21, "900 K": 1e+21}, "seebeck_coefficient_at_that_power_factor_microvolt_per_K": {"300 K": 73, "600 K": 134, "900 K": 181}, "with_a_coefficient_of_at_least_100_microvolt_per_K": {"highest_power_factor_over_relaxation_time_1e10_W_per_m_K2_s": {"300 K": 27}, "doping_at_that_power_factor_per_cm3": {"300 K": 4e+20}, "seebeck_coefficient_at_that_power_factor_microvolt_per_K": {"300 K": 100}}, "gap_of_these_bands_eV": 0.58}, "structure": {"cell": {"a": 5.156}, "sites": [["Nd", "4a", 0, 0, 0], ["N", "4b", 0.5, 0.5, 0.5]], "relaxed_in": "r²SCAN", "starting_structure": "a measured one from the Crystallography Open Database"}, "ground_state": {"method": "r²SCAN", "program": "our DFT code", "energy_above_hull_meV_per_atom": 0, "magnetic_order_without_4f_moments": "none"}, "notes_on_the_results": {"notes": ["The bands are r²SCAN's, corrected by a fit to HSE06's own levels at 64 k-points. Near the edges the fit misses a point that is left out of it by about 3 meV, on average.", "The bands have a gap of 0.58 eV, against a gap of 0.12 eV in r²SCAN. The 4f electrons of Nd are held in the core. That leaves out their moments, which would scatter the carriers, and their levels, which may lie in the gap and trap them.", "Within 0.3 eV of their top, the valence bands have maxima at Γ (one valley, shared by 3 bands) and at X (3 valleys, shared by 2 bands, 0.14 eV lower). Valleys with a barrier of under 15 meV between them count as one.", "These bands leave out spin–orbit coupling, which our DFT code can't give with the PAW files that we made to hold 4f in the core. It would change the coefficient wherever it splits or moves a band's edge, and may well split the holes', which several bands share. In VASP's r²SCAN, the bands have a gap of 0.10 eV with it, and a gap of 0.15 eV without.", "The undoped crystal's own electrons and holes change the coefficient by 10 μV/K or more up to 10¹⁸ per cm³ at 600 K and up to 10¹⁹ at 900 K, and the second set's often at heavier doping and lower temperature too. Those values, of which some even have their sign reversed, hang on the gap, and on giving electrons and holes the same relaxation time.", "The highest power factor is sought among the dopings of 10¹⁷ to 10²¹ per cm³ that give the coefficient the carriers' own sign, and leave the Fermi level within 0.5 eV of the gap. At 300, 600 and 900 K it is still rising at one of those limits. At 300 K its coefficient is under 100 μV/K in size, so the carriers' own conduction of heat would leave a poor thermoelectric.", "The remaining notes are on the crystal's structure and ground state.", "In r²SCAN, a gap as narrow as this crystal's is often half the real one, or less."]}, "run_times": {"this_property": ["Our DFT code, r²SCAN single point with band energies, 6 runs (2 atoms, 8×8×8 k-mesh): from 4 s (bands at 9 k-points) to 6 s (bands at 16 k-points) on 4 vCPUs (AMD EPYC), summing to 31 s.", "Gaussian-process model of a hybrid's correction to the bands, 3 runs: 1 to 2 s each on 4 vCPUs (AMD EPYC), summing to 5 s.", "Our DFT code, HSE06 single point with band energies, 2 runs (2 atoms, 6×6×6 k-mesh, light settings): 39 s (bands at 20 k-points) and 49 s (bands at 28 k-points) on 16 vCPUs (AMD EPYC).", "BoltzTraP2, band interpolation and Boltzmann transport (2 atoms, 4 bands, 227 irreducible k-points): 28 s on 4 vCPUs (AMD EPYC).", "BoltzTraP2, band interpolation and search for valleys (2 atoms, 4 bands, 227 irreducible k-points): 35 s on 4 vCPUs (AMD EPYC).", "Together these used 30 vCPU-minutes."]}}